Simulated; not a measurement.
{"formula": "CuInHfS3", "space_group": "Cmcm", "property": "electronic permittivity and Born charges", "method": {"name": "HSE06 perturbation theory, with the ions held, on the structure from r²SCAN", "program": "dft", "known_error": "In our tests of HSE06 on 19 crystals without moments, the electronic permittivity was typically 2% from the measured one, and at worst 35% too low."}, "notes": ["The indices and the reflectance, at normal incidence, hold well below the gap and above the vibrations, and the polarisability is by Clausius and Mossotti's relation. A single permittivity is a mean over directions, and the single index and the reflectance follow from the mean electronic permittivity. The principal indices are listed lowest first, and the birefringence is their spread.", "Tensors have x along a and y in the plane of a and b, and a Born tensor is that of the atom at its site's listed position, with a row for each direction of the field. An element's sites are numbered in the structure's order.", "The structure's stability wasn't tested in HSE06.", "The values leave out spin–orbit coupling.", "The remaining notes are on the crystal's structure and ground state.", "r²SCAN puts Cu's and Ag's filled d levels too high, so such a compound's gap is typically 0.6 to 1.1 eV too narrow, and can close."], "caution": "Some of these results are doubtful; see the notes after them.", "values": {"electronic_permittivity": 9.02, "refractive_index": 3.0, "principal_refractive_indices": [2.895, 3.035, 3.075], "birefringence": 0.18, "reflectance_below_the_gap": 0.25, "electronic_polarisability_Å3_per_formula_unit": 21.9, "electronic_permittivity_tensor": [[9.21, 0, 0], [0, 8.38, 0], [0, 0, 9.46]], "born_charges_e": [{"site": "Cu", "mean": 0.15, "tensor": [[0.19, 0, 0], [0, 0.34, 0], [0, 0, -0.08]]}, {"site": "In", "mean": 2.55, "tensor": [[2.12, 0, 0], [0, 3.46, 0], [0, 0, 2.07]]}, {"site": "Hf", "mean": 5.7, "tensor": [[6.79, 0, 0], [0, 3.32, 0.53], [0, -0.03, 6.98]]}, {"site": "S1", "mean": -2.81, "tensor": [[-1.75, 0, 0], [0, -2.05, 0], [0, 0, -4.62]]}, {"site": "S2", "mean": -2.8, "tensor": [[-3.67, 0, 0], [0, -2.54, 0.26], [0, 0.63, -2.18]]}]}, "structure": {"cell": {"a": 3.681, "b": 14.044, "c": 9.741}, "sites": [["Cu", "4c", 0, 0.4585, 0.25], ["In", "4c", 0, 0.7368, 0.25], ["Hf", "4a", 0, 0, 0], ["S", "4c", 0, 0.0606, 0.25], ["S", "8f", 0, 0.377, 0.0483]], "relaxed_in": "r²SCAN", "starting_structure": "a calculated one from the Alexandria database"}, "ground_state": {"method": "r²SCAN", "program": "dft", "energy_above_hull_meV_per_atom": 41, "magnetic_order": "none"}, "notes_on_the_results": {"notes": ["Those differ slightly, which adds to the error of any difference between the runs, and can by itself fail a check.", "The field's first k-mesh was too coarse, so HSE06's response is from a finer one.", "Where the gap without exact exchange is narrow or closed, as it is here, HSE06's electronic permittivity can be far off."]}, "run_times": {"this_property": ["HSE06 single point (12 atoms, 48 k-points): 21 s on 16 vCPUs (AMD EPYC).", "HSE06 DFPT permittivity and Born charges with their ground state (12 atoms, 48 k-points): 24 min on 32 vCPUs (AMD EPYC).", "r²SCAN DFPT permittivity and Born charges with their ground state (12 atoms, 48 k-points): 72 s on 16 vCPUs (AMD EPYC).", "r²SCAN DFPT permittivity and Born charges with their ground state (12 atoms, 120 k-points, further k-points of its own for the field's response): 44 s on 16 vCPUs (AMD EPYC).", "HSE06 DFPT permittivity and Born charges with their ground state (12 atoms, 144 k-points, further k-points of its own for the field's response): 4.7 min on 32 vCPUs (AMD EPYC).", "Together these used 16 vCPU-hours."]}}